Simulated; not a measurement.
{"formula": "La2CoGeO6", "space_group": "P2_1/c", "property": "dielectric response", "method": {"name": "r²SCAN+U (U = 2.3 eV on Co) finite displacements for the vibrations and the Born charges, by forces and Berry phases, and HSE06 perturbation theory for the electronic permittivity, at 0 K, in its magnetic order and averaged over that order's domains", "program": "dft", "known_error": "In our tests of this method on magnetic insulators in which HSE06 gave a value, most of them with a U, the electronic permittivity was typically 5% from the measured one (12 crystals, whose mean errors reached 10%), and the static one typically 7% (15, many measured at room temperature, whose mean errors reached 21%)."}, "notes": ["Perturbation theory here doesn't take r²SCAN with spin, so the electronic permittivity is HSE06's, on the same structure.", "The indices and the reflectance, at normal incidence, hold well below the gap and above the vibrations, and the polarisability is by Clausius and Mossotti's relation. A single permittivity is a mean over directions, and the single index and the reflectance follow from the mean electronic permittivity. The principal indices are listed lowest first, and the birefringence is their spread.", "Tensors have x along a and y in the plane of a and b, and a Born tensor is that of the atom at its site's listed position, with a row for each direction of the field. An element's sites are numbered in the structure's order.", "The listed frequencies are harmonic, at Γ and transverse, with each degenerate set given once. Stability away from Γ wasn't calculated.", "The remaining notes are on the crystal's structure and ground state.", "In our tests on oxides, the gap in r²SCAN with a U missed measured ones by 0.5 eV on average, and was about as often too wide as too narrow.", "r²SCAN+U can choose the wrong magnetic order, or give one to a crystal that really has none."], "values": {"static_permittivity": 22.8, "electronic_permittivity": 4.43, "ionic_permittivity": 18.4, "refractive_index": 2.1, "principal_refractive_indices": [2.092, 2.1, 2.119], "birefringence": 0.027, "reflectance_below_the_gap": 0.127, "electronic_polarisability_Å3_per_formula_unit": 15.3, "static_permittivity_tensor": [[21.4, 0, -0.2], [0, 25.3, 0], [-0.2, 0, 21.7]], "electronic_permittivity_tensor": [[4.49, 0, 0], [0, 4.41, 0], [0, 0, 4.38]], "born_charges_e": [{"site": "La", "mean": 4.31, "tensor": [[4.51, -0.22, -0.03], [-0.1, 4.27, -0.02], [0.04, 0, 4.15]]}, {"site": "Co", "mean": 2.22, "tensor": [[2.2, -0.02, 0.02], [-0.05, 2.23, -0.04], [0.04, -0.09, 2.23]]}, {"site": "Ge", "mean": 4.12, "tensor": [[4.11, -0.03, 0.07], [-0.14, 4.09, -0.11], [-0.17, 0, 4.15]]}, {"site": "O1", "mean": -2.49, "tensor": [[-2.53, -0.2, -0.15], [-0.17, -2.23, 0.05], [-0.15, 0.02, -2.71]]}, {"site": "O2", "mean": -2.49, "tensor": [[-2.65, 0.15, 0.03], [0.17, -2.52, 0.01], [0.07, 0.05, -2.3]]}, {"site": "O3", "mean": -2.5, "tensor": [[-2.49, -0.17, 0.1], [-0.19, -2.68, 0.17], [0.11, 0.19, -2.33]]}], "infrared_active_frequencies_cm-1": [84, 119, 125, 158, 160, 161, 166, 166, 193, 230, 234, 243, 249, 255, 260, 281, 297, 310, 318, 343, 347, 356, 367, 375, 419, 428, 514, 555, 560, 567, 576, 583, 594], "permittivity_that_each_adds": [0.02, 0.07, 0.65, 3.11, 1.95, 1.14, 0.04, 1.98, 0.03, 0.18, 0.59, 1.03, 1.41, 1.29, 0.01, 0.05, 0.02, 0.0, 0.13, 0.51, 0.93, 0.69, 0.72, 1.37, 0.04, 0.02, 0.03, 0.02, 0.01, 0.12, 0.12, 0.0, 0.09], "other_optical_frequencies_cm-1": [79, 100, 132, 135, 140, 141, 160, 171, 179, 227, 282, 288, 364, 394, 420, 422, 423, 426, 436, 451, 507, 612, 674, 693], "highest_polar_longitudinal_frequency_cm-1": 667}, "structure": {"cell": {"a": 5.538, "b": 5.543, "c": 9.548, "beta": 125.14}, "sites": [["La", "4e", 0.2569, 0.0307, 0.7504], ["Co", "2a", 0, 0, 0], ["Ge", "2d", 0.5, 0, 0.5], ["O", "4e", 0.1887, 0.0123, 0.2625], ["O", "4e", 0.2722, 0.7087, 0.0386], ["O", "4e", 0.3344, 0.2307, 0.0404]], "relaxed_in": "r²SCAN+U (U = 2.3 eV on Co)", "starting_structure": "a calculated one from the Alexandria database"}, "ground_state": {"method": "r²SCAN+U", "program": "dft", "energy_above_hull_meV_per_atom": 0, "magnetic_order": "antiferromagnetic"}, "notes_on_the_results": {"notes": ["Of the 18.4 that the ions add to the mean permittivity, 3.11 comes from the vibration at 158 cm⁻¹ (kinetic energy 44% La, 24% O, 20% Ge and 13% Co), 1.98 from that at 166 cm⁻¹ (35% La, 27% Co, 21% O and 17% Ge) and 1.95 from that at 160 cm⁻¹ (37% La, 24% Co, 21% Ge and 18% O). The lowest vibration that adds 0.1 or more is at 125 cm⁻¹ (78% La and 12% Ge), and adds 0.65. The polar vibrations' mean frequency, weighted by what each adds and taken over inverse squares, is 197 cm⁻¹.", "The lowest optical vibration's kinetic energy is 84% La and 16% O, and the highest one's 100% O.", "The structure's symmetry forbids piezoelectricity.", "A comparison in PBEsol, with a U of 3.32 eV on Co, on the crystal relaxed again, gave no result. One of its runs stopped before its end. That relaxation, and any run in PBEsol with phonons or Berry phases, count in this record's times, but not in its values."]}, "run_times": {"this_property": ["r²SCAN+U finite-difference Γ-point phonons with their ground state (40 atoms, 16 k-points, spin-polarised): 63 min on 16 vCPUs (Intel Xeon).", "r²SCAN+U single point with Berry-phase polarisation, 61 runs (40 atoms, 3×3×3 k-mesh, spin-polarised): 21 s to 3.4 min each on 16 vCPUs, summing to 88 min.", "HSE06 single point (40 atoms, 8 k-points, spin-polarised): 9.2 min on 16 vCPUs (AMD EPYC).", "HSE06 DFPT permittivity and Born charges with their ground state (40 atoms, 8 k-points, further k-points of its own for the field's response, spin-polarised): 20 min on 32 vCPUs (Intel Xeon).", "PBEsol+U single point, 3 runs (40 atoms, spin-polarised): from 18 s (16 k-points) to 40 s (90 k-points) on 16 vCPUs (AMD EPYC), summing to 82 s.", "PBEsol+U search for the lowest filling of the orbitals (40 atoms, 8 k-points, spin-polarised, light settings): 6.0 min on 4 vCPUs (AMD EPYC).", "PBEsol+U relaxation (40 atoms, 16 k-points, spin-polarised, 5 steps): 32 s on 16 vCPUs (AMD EPYC).", "PBEsol+U single point with band energies, 2 runs (40 atoms, 90 k-points, spin-polarised): 52 s (bands at 33 k-points) and 94 s (bands at 93 k-points) on 16 vCPUs (AMD EPYC).", "PBEsol+U DFPT Γ-point phonons, permittivity and Born charges with their ground state, unfinished (40 atoms, 36 k-points, spin-polarised): 3.1 h on 16 vCPUs (Intel Xeon).", "Together these used 105 vCPU-hours."]}}